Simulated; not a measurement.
{"formula": "PrAsO4", "space_group": "I4_1/a", "property": "electric field gradients and quadrupole couplings", "method": {"name": "r²SCAN", "program": "our DFT code", "known_error": "In our tests on 74 crystals, 83 quadrupole couplings of various elements lay typically 10% from the measured ones, and within 25% four times in five, though small ones can be far off."}, "notes": ["The gradients are for atoms at rest. Vzz is the tensor's principal value of largest size. A coupling is the size of eQVzz/h, for the isotope's tabulated quadrupole moment Q (Stone, IAEA, INDC(NDS)-0833, 2021).", "Any hyperfine field from the 4f moments of Pr is left out.", "The remaining notes are on the crystal's structure and ground state.", "Pr is calculated as trivalent, with its 4f electrons held in the core, so their moment and levels are left out. Its PAW file is pslibrary's, regenerated with an added f projector that was set by agreement with VASP.", "Pr's filled 4f level can really lie above the anions' bands, and narrow the gap greatly.", "The gap in r²SCAN is usually too narrow, unless a real 4f level lies inside it."], "structure": {"origin_choice": 2, "cell": {"a": 5.15, "c": 11.743}, "sites": [["Pr", "4a", 0, 0.25, 0.125], ["As", "4b", 0, 0.25, 0.625], ["O", "16f", 0.1324, 0.0049, 0.702]], "relaxed_in": "r²SCAN", "starting_structure": "a calculated one from the Materials Project"}, "values": {"sites": {"Pr": {"Vzz_1e21_V_per_m2": null}, "As": {"Vzz_1e21_V_per_m2": 3.33, "asymmetry": 0.0, "Vzz_axis": "along c", "isotope": "75As", "quadrupole_coupling_size_MHz": 25.0, "highest_NQR_line_MHz": 12.5}, "O": {"Vzz_1e21_V_per_m2": 13.4, "asymmetry": 0.21, "isotope": "17O", "quadrupole_coupling_size_MHz": 8.28, "highest_NQR_line_MHz": 2.46}}}, "ground_state": {"method": "r²SCAN", "program": "our DFT code", "energy_above_hull_meV_per_atom": 0, "magnetic_order_without_4f_moments": "none"}, "notes_on_the_results": {"notes": ["In 10²¹ V/m², Vzz comes out as −3.66 (asymmetry 0.00) at Pr. That isn't given as a value, since the 4f electrons are frozen as a round shell, which leaves out their own gradient.", "By Löwdin's projections, As's p orbital along the axis of Vzz holds 0.66 electrons, and the two across it 0.66 each on average. These counts move charge from anions to cations, so they compare only between sites with like neighbours, and to about 0.03 electron. In our tests an imbalance of under 0.2 electron followed the gradient poorly."]}, "run_times": {"this_property": ["Our DFT code, r²SCAN single point with electric field gradients (12 atoms, 245 k-points): 9 s on 4 vCPUs (AMD EPYC).", "Our DFT code, r²SCAN single point (12 atoms, 245 k-points): 12 s on 4 vCPUs (AMD EPYC).", "Together these used 84 vCPU-seconds."]}}